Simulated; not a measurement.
{"formula": "MgZr2TiN", "space_group": "P4/mmm", "property": "a calculation that gave no result", "of": {"calculation": "magnetocrystalline anisotropy", "settings": {"functional": "r2SCAN", "self-consistent": false}}, "method": {"name": "magnetocrystalline anisotropy, for the crystal as relaxed in r²SCAN", "program": "dft"}, "notes": ["The remaining notes are on the crystal's structure and ground state.", "r²SCAN can give a metal moments that are too large, or that the real one lacks, and can choose the wrong order."], "structure": {"cell": {"a": 4.581, "c": 4.097}, "sites": [["Mg", "1a", 0, 0, 0], ["Zr", "2e", 0, 0.5, 0.5], ["Ti", "1c", 0.5, 0.5, 0], ["N", "1d", 0.5, 0.5, 0.5]], "relaxed_in": "r²SCAN", "starting_structure": "a calculated one from the Alexandria database"}, "ground_state": {"method": "r²SCAN", "program": "dft", "energy_above_hull_meV_per_atom": 55, "magnetic_order": "antiferromagnetic"}, "notes_on_the_results": {"notes": ["The anisotropy is not settled, since the spins' response to spin–orbit coupling could not be solved."]}, "run_times": {"this_calculation": ["r²SCAN single point with force-theorem magnetic anisotropy, stopped by an error (10 atoms, 250 k-points, spin-polarised): 48 s on 16 vCPUs (AMD EPYC)."]}}